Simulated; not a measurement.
{"formula": "V4AuSnC2", "space_group": "P-6m2", "property": "Mössbauer parameters", "of": {"nucleus": "119Sn"}, "method": {"name": "r²SCAN", "program": "dft", "known_error": "In our tests its isomer shifts missed 27 measured ones by 0.12 mm/s on average, and its splittings were typically a quarter off, and too large for tin(II)."}, "notes": ["The parameters are for atoms at rest. Velocities are for the γ ray of 23.87 keV. The splitting has the sign of eQVzz, for the excited level's tabulated quadrupole moment Q of −132 mb (Stone, IAEA, INDC(NDS)-0833, 2021).", "The hyperfine field rests on the calculated magnetic order, leaves out its orbital and dipolar parts, and isn't given as a value. At Sb in Pd₂MnSb it was 15% too large (Phys. Rev. C 13, OSTI 7362589).", "The isomer shift is against CaSnO₃ or SnO₂, from the density at the nucleus by a straight line that is fitted to the measured shifts of 27 sites. How well it ranks similar crystals hasn't been tested.", "Spin–orbit coupling is left out, which can move the gradients at and beside Au and Sn. In our tests it moved some heavy elements' by next to nothing, and Bi's in Bi₂Se₃ by over half.", "The gradients are those of the magnetic state, whose order, uneven filling of the orbitals or slight distortion can give a site a gradient or an asymmetry that the structure's symmetry forbids."], "caution": "The crystal's structure or ground state is in some doubt; see the notes after the results.", "values": {"sites": {"Sn": {"isomer_shift_mm_per_s": 1.94, "quadrupole_splitting_mm_per_s": 2.23, "Vzz_1e21_V_per_m2": -27.0, "asymmetry": 0.02, "Vzz_axis": "along c", "contact_hyperfine_field_T": null}}}, "structure": {"cell": {"a": 3.016, "c": 13.083}, "sites": [["V", "2g", 0, 0, 0.3269], ["V", "2h", "1/3", "2/3", 0.1678], ["Au", "1a", 0, 0, 0], ["Sn", "1d", "1/3", "2/3", 0.5], ["C", "2i", "2/3", "1/3", 0.2459]], "relaxed_in": "r²SCAN", "starting_structure": "a calculated one from the Open Quantum Materials Database"}, "ground_state": {"method": "r²SCAN", "program": "dft", "energy_above_hull_meV_per_atom": 65, "magnetic_order": "antiferromagnetic", "kind_of_order_is_decided_in_this_method": false}, "notes_on_the_results": {"notes": ["At Sn the calculation gives a contact hyperfine field of size 4.8 T.", "By Löwdin's projections, Sn's valence shell holds 1.40 s and 2.90 p electrons, of which the p orbital along the axis of Vzz holds 1.23 electrons, and the two across it 0.83 each on average. These counts move charge from anions to cations, so they compare only between sites with like neighbours, and to about 0.03 electron. In our tests such counts followed large changes of a gradient, but not always those of about 10%. In a few test crystals an s electron was worth about +3.6 mm/s of shift, and a p electron −0.4.", "The remaining notes are on the crystal's structure and ground state.", "The magnetic order is undecided, since the lowest states are too close to rank with confidence. DFT often gives a metal weak moments that the real one lacks, so this one's may not be real."]}, "run_times": {"this_property": ["r²SCAN single point with electric field gradients, 2 runs (16 atoms, spin-polarised): 57 s (462 k-points) and 1.8 min (952 k-points) on 16 vCPUs (AMD EPYC).", "r²SCAN single point (16 atoms, 512 k-points, spin-polarised): 90 s on 16 vCPUs (AMD EPYC).", "Together these used 69 vCPU-minutes."]}}